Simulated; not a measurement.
{"material": "amorphous Ti₀.₆Si₀.₄O₂ on monolayer MoSe₂", "family": "amorphous insulators on monolayer channels", "design": {"channel": "MoSe2", "host": "Ti", "guest": "Si", "share": 0.4, "nitrogen": 0}, "what": "one periodic stack of amorphous Ti₀.₆Si₀.₄O₂ and monolayer MoSe₂, with two interfaces", "formula": "Mo12Ti26H8O90Se24Si17", "method": "A stack is periodic, with one perfect trigonal prismatic sheet of 12 formula units between the two faces of a film of the insulator. The film was melted and quenched alone by the learned potential PET-MAD, with every mass set to 25 u, and four hydrogens on each face, which extra anions balance (two H₂O in an oxide). Restraints kept it within 21 Å, the anions apart, and each hydrogen on an anion near its face. That potential, with D3's dispersion, laid the sheet on the film and set the stack's height. Then r²SCAN+rVV10 relaxed its atoms for up to about eight steps at Γ, and r²SCAN at one other k-point lined up the sheet and the film's middle by the potentials at their atoms. The insulator's edges are medians over 6 cells of the glass alone, which PET-MAD quenched and r²SCAN relaxed. They are from PBE0 with 1/ε∞ of exact exchange, in one snapshot of PET-MAD's zero-point and 300 K vibrations. The sheet is cut from the 2H crystal, as r²SCAN+rVV10 relaxes that. Its edges are the free sheet's in HSE06, each moved as spin–orbit coupling moves r²SCAN's. The code is our DFT code, but for the crystal, the spin–orbit shifts and the glass's ε∞, which are VASP's.", "check_against_measurements": {"summary": "This method failed its check, against 20 barriers for holes by photoemission on MoS₂ and WS₂ of one or more layers. A change of insulator was 1.31 eV off (root mean square), where 0.5 was allowed and predicting no change gives 1.28. The values were 1.0 eV off, and the worst, one each of TiO₂ and ZnO, 2.5 eV. Three changes of channel on silica were 0.95 eV off, against 0.57. Six conduction edges by internal photoemission were from 0.4 eV too low to 1.4 eV too high. These figures are from before hydrogen was tethered to the anions in the melt. The channel's gap, which the barrier for electrons subtracts, is unchecked, as are the density, the permittivity and the bonds.", "properties": {}}, "caveats": ["The barriers rest on the dipoles of the film's faces, which the potential and the assumed amount of hydrogen set, and the standard errors leave that out. The potential feels no long-range field, and nothing keeps a film unpolarised. So a stack's barriers are for the film's middle, between faces whose own can differ by 2 eV. An insulator that is grown on a sheet may meet it quite differently, and its screening of the sheet's gap isn't included.", "A stack has a gap if r²SCAN gives it over 0.3 eV at its one k-point. The others are averaged in, and the mean is unsound if they are the majority.", "By our own rule, a cell is partly crystallised if its cations' strongest Bragg peak is over half a perfect crystal's. Glassy ones have 0.15 to 0.4 of it, and some lie between.", "The hybrid's gaps of these glasses can miss those of real films by about 2 eV either way. Silica's is 9.9 eV against a measured 8.9 (Afanas'ev and Stesmans, 2000).", "The quick quench leaves defects in some films, such as molecules of water, or silicon with under four anions."], "this_stack": {"electron_barrier_ev": 0.462, "hole_barrier_ev": 3.858, "r2scan_gap_at_one_k_point_ev": 1.064}, "mean_of_all_stacks": {"electron_barrier_ev": 0.652, "hole_barrier_ev": 3.668, "percent_with_a_gap": 93.75}, "partly_crystallised": false, "strongest_bragg_peak_of_the_cations": 0.213, "closest_pair_across_without_hydrogen": {"atoms": "Se–O", "angstrom": 2.9}, "hydrogens_on_no_anion": 0, "oxygens_with_two_or_more_hydrogens": 1, "silicons_with_under_four_anions": 0, "quench_ps": 13.8, "structure_from_learned_potential": {"lattice_angstrom": [[11.46, 0.0, 0.0], [-5.73, 9.924, 0.0], [0.0, 0.0, 25.873]], "sites_fractional": [["Mo", 0.1646, 0.6848, 0.0611], ["Se", 0.8305, 0.3512, 0.9966], ["Se", 0.8318, 0.3533, 0.1237], ["Mo", 0.3319, 0.0187, 0.0617], ["Se", 0.9999, 0.6869, 0.9967], ["Se", 0.9979, 0.6834, 0.1251], ["Mo", 0.1641, 0.1861, 0.0626], ["Se", 0.8323, 0.8512, 0.9973], ["Se", 0.8305, 0.8504, 0.1253], ["Mo", 0.332, 0.5169, 0.061], ["Se", 0.9983, 0.1833, 0.9973], ["Se", 0.9956, 0.1853, 0.1259], ["Mo", 0.4979, 0.8506, 0.0612], ["Se", 0.1649, 0.5177, 0.997], ["Se", 0.1632, 0.5153, 0.1238], ["Mo", 0.4982, 0.3511, 0.0613], ["Se", 0.1637, 0.0202, 0.9996], ["Se", 0.1648, 0.0184, 0.1256], ["Mo", 0.6649, 0.684, 0.061], ["Se", 0.3304, 0.3495, 0.9973], ["Se", 0.3331, 0.3525, 0.1255], ["Mo", 0.8315, 0.0177, 0.0614], ["Se", 0.4983, 0.6843, 0.9971], ["Se", 0.4979, 0.6835, 0.1249], ["Mo", 0.6646, 0.185, 0.0611], ["Se", 0.3316, 0.8518, 0.9977], ["Se", 0.331, 0.8512, 0.1249], ["Mo", 0.832, 0.5192, 0.0602], ["Se", 0.4973, 0.1842, 0.9975], ["Se", 0.4993, 0.1856, 0.1255], ["Mo", 0.9978, 0.8508, 0.0618], ["Se", 0.664, 0.5174, 0.9967], ["Se", 0.6655, 0.518, 0.1246], ["Mo", 0.9966, 0.3498, 0.0605], ["Se", 0.6646, 0.0176, 0.9972], ["Se", 0.6642, 0.0178, 0.1248], ["O", 0.9629, 0.7964, 0.761], ["Si", 0.0175, 0.8554, 0.7047], ["O", 0.2932, 0.172, 0.6358], ["O", 0.6594, 0.4185, 0.7025], ["Si", 0.5214, 0.5814, 0.5113], ["O", 0.2023, 0.3617, 0.6214], ["Ti", 0.5834, 0.2296, 0.7137], ["Ti", 0.1578, 0.999, 0.3128], ["O", 0.5178, 0.1984, 0.3535], ["O", 0.4, 0.1391, 0.7236], ["O", 0.8666, 0.2495, 0.4413], ["O", 0.0184, 0.4183, 0.246], ["O", 0.5782, 0.137, 0.6559], ["O", 0.9691, 0.4147, 0.3485], ["Si", 0.1208, 0.5216, 0.3678], ["Si", 0.2523, 0.7518, 0.4371], ["Si", 0.5205, 0.1756, 0.4925], ["O", 0.0135, 0.121, 0.7702], ["Ti", 0.2149, 0.4952, 0.6612], ["O", 0.3529, 0.5487, 0.7099], ["O", 0.1394, 0.4248, 0.41], ["O", 0.9547, 0.1647, 0.8622], ["O", 0.8873, 0.4712, 0.5572], ["O", 0.3651, 0.8961, 0.4149], ["Ti", 0.6508, 0.5537, 0.6544], ["Si", 0.4695, 0.9739, 0.6539], ["Si", 0.1483, 0.9345, 0.8538], ["O", 0.0178, 0.9865, 0.4506], ["O", 0.4792, 0.5007, 0.784], ["O", 0.7935, 0.021, 0.3972], ["Ti", 0.9037, 0.9384, 0.3937], ["O", 0.2317, 0.5202, 0.8047], ["Ti", 0.664, 0.5851, 0.4087], ["O", 0.5351, 0.7197, 0.5338], ["O", 0.9041, 0.8741, 0.6751], ["O", 0.6125, 0.4715, 0.3547], ["O", 0.4514, 0.903, 0.7091], ["O", 0.4673, 0.3305, 0.2791], ["O", 0.2244, 0.5586, 0.3202], ["O", 0.7731, 0.7655, 0.3997], ["Ti", 0.3344, 0.3362, 0.5912], ["Si", 0.8235, 0.1574, 0.8336], ["O", 0.5211, 0.5695, 0.4487], ["O", 0.0385, 0.7738, 0.8493], ["O", 0.7675, 0.0109, 0.5083], ["O", 0.5809, 0.6797, 0.643], ["Ti", 0.2999, 0.0514, 0.5816], ["Ti", 0.734, 0.0804, 0.4525], ["O", 0.2322, 0.1037, 0.3792], ["Si", 0.2748, 0.1496, 0.6994], ["O", 0.026, 0.6009, 0.7774], ["Ti", 0.1301, 0.1005, 0.4993], ["O", 0.3994, 0.1493, 0.4524], ["O", 0.4474, 0.9453, 0.8167], ["O", 0.5251, 0.9078, 0.6116], ["O", 0.0967, 0.3763, 0.727], ["O", 0.2788, 0.9528, 0.3289], ["O", 0.2112, 0.2647, 0.4522], ["Ti", 0.3788, 0.0582, 0.3887], ["O", 0.6122, 0.1338, 0.7608], ["O", 0.2308, 0.9438, 0.9061], ["O", 0.9872, 0.9159, 0.3381], ["O", 0.2131, 0.2827, 0.827], ["O", 0.6677, 0.6281, 0.7221], ["O", 0.4752, 0.1542, 0.8751], ["O", 0.1666, 0.7782, 0.48], ["O", 0.2908, 0.2017, 0.543], ["O", 0.0062, 0.4489, 0.865], ["O", 0.6311, 0.3259, 0.5099], ["O", 0.8934, 0.1399, 0.6893], ["Ti", 0.5577, 0.9318, 0.7713], ["Ti", 0.7618, 0.5128, 0.5148], ["O", 0.2088, 0.1543, 0.276], ["O", 0.7557, 0.5277, 0.4455], ["O", 0.1028, 0.7264, 0.5774], ["Si", 0.072, 0.7827, 0.5243], ["O", 0.0153, 0.1125, 0.5422], ["Ti", 0.8468, 0.3176, 0.2789], ["Ti", 0.0626, 0.4704, 0.7971], ["Ti", 0.9818, 0.6213, 0.6244], ["O", 0.1408, 0.9484, 0.5375], ["Ti", 0.931, 0.2396, 0.3777], ["O", 0.1072, 0.4301, 0.5189], ["O", 0.4455, 0.0894, 0.5451], ["Si", 0.2028, 0.2285, 0.3903], ["O", 0.8062, 0.594, 0.6235], ["O", 0.1438, 0.6598, 0.3924], ["O", 0.8214, 0.1814, 0.3219], ["O", 0.4953, 0.4222, 0.6212], ["Ti", 0.9839, 0.3946, 0.571], ["O", 0.7649, 0.2072, 0.2232], ["Ti", 0.1979, 0.5064, 0.2539], ["O", 0.9009, 0.2684, 0.7833], ["O", 0.6639, 0.8739, 0.7119], ["O", 0.258, 0.0137, 0.8086], ["O", 0.3011, 0.6482, 0.4616], ["Ti", 0.2357, 0.4683, 0.4738], ["Ti", 0.6352, 0.4793, 0.7724], ["Ti", 0.4963, 0.7415, 0.6], ["O", 0.3275, 0.9569, 0.6311], ["O", 0.3014, 0.3431, 0.3493], ["O", 0.7181, 0.3654, 0.2922], ["O", 0.3199, 0.6337, 0.6186], ["Si", 0.8613, 0.0743, 0.5583], ["O", 0.7942, 0.5729, 0.8094], ["O", 0.5076, 0.7511, 0.7834], ["Ti", 0.5363, 0.6815, 0.7281], ["Ti", 0.2991, 0.4103, 0.7738], ["Ti", 0.4434, 0.1013, 0.8072], ["O", 0.116, 0.8822, 0.2435], ["O", 0.64, 0.562, 0.5356], ["O", 0.7232, 0.0144, 0.81], ["O", 0.2825, 0.6745, 0.2229], ["O", 0.2856, 0.4074, 0.2515], ["O", 0.5901, 0.0999, 0.4628], ["O", 0.0665, 0.0176, 0.8573], ["O", 0.7927, 0.963, 0.6027], ["O", 0.5583, 0.3087, 0.7899], ["Si", 0.5809, 0.3398, 0.3204], ["Ti", 0.8094, 0.9592, 0.6722], ["Si", 0.9771, 0.2216, 0.7386], ["O", 0.3667, 0.4638, 0.5288], ["O", 0.9145, 0.6984, 0.5146], ["O", 0.0458, 0.1678, 0.3721], ["O", 0.7549, 0.2199, 0.8715], ["Si", 0.0682, 0.1453, 0.8307], ["O", 0.1458, 0.0036, 0.707], ["O", 0.0423, 0.7435, 0.6756], ["Si", 0.9526, 0.6819, 0.8002], ["O", 0.2742, 0.2771, 0.7244], ["O", 0.0438, 0.4911, 0.636], ["O", 0.8736, 0.2163, 0.5754], ["Si", 0.3182, 0.3118, 0.2878], ["H", 0.1599, 0.8289, 0.2411], ["H", 0.6745, 0.1344, 0.2286], ["H", 0.1281, 0.927, 0.2102], ["H", 0.357, 0.7449, 0.2417], ["H", 0.0677, 0.4507, 0.8908], ["H", 0.8217, 0.3122, 0.8804], ["H", 0.569, 0.1837, 0.8831], ["H", 0.3244, 0.0166, 0.9041]]}, "structure_after_r2scan": {"lattice_angstrom": [[11.46, 0.0, 0.0], [-5.73, 9.924, 0.0], [0.0, 0.0, 25.873]], "sites_fractional": [["Mo", 0.1421, 0.6886, 0.062], ["Se", 0.808, 0.3551, 0.9971], ["Se", 0.8088, 0.3576, 0.1251], ["Mo", 0.3089, 0.0219, 0.0623], ["Se", 0.9771, 0.6905, 0.9971], ["Se", 0.9748, 0.6874, 0.1261], ["Mo", 0.1413, 0.1903, 0.0629], ["Se", 0.8093, 0.8557, 0.9975], ["Se", 0.8082, 0.8546, 0.1263], ["Mo", 0.3098, 0.5217, 0.0617], ["Se", 0.9753, 0.188, 0.9976], ["Se", 0.9741, 0.1895, 0.1268], ["Mo", 0.4753, 0.8541, 0.0624], ["Se", 0.1424, 0.5217, 0.9976], ["Se", 0.1411, 0.5194, 0.1251], ["Mo", 0.4753, 0.355, 0.0619], ["Se", 0.1411, 0.0243, 0.9993], ["Se", 0.1414, 0.022, 0.1263], ["Mo", 0.6422, 0.6886, 0.0616], ["Se", 0.308, 0.3542, 0.9977], ["Se", 0.3101, 0.3561, 0.1263], ["Mo", 0.8093, 0.0221, 0.0621], ["Se", 0.4756, 0.6888, 0.9974], ["Se", 0.4763, 0.6876, 0.1262], ["Mo", 0.6419, 0.1889, 0.0619], ["Se", 0.31, 0.8548, 0.9986], ["Se", 0.3085, 0.8553, 0.1263], ["Mo", 0.8093, 0.5231, 0.0609], ["Se", 0.4745, 0.1881, 0.9982], ["Se", 0.476, 0.189, 0.1266], ["Mo", 0.9747, 0.8546, 0.0622], ["Se", 0.6413, 0.5217, 0.9971], ["Se", 0.6429, 0.5221, 0.1257], ["Mo", 0.974, 0.354, 0.0614], ["Se", 0.6417, 0.0212, 0.9979], ["Se", 0.6416, 0.0215, 0.1259], ["O", 0.9642, 0.791, 0.7597], ["Si", 0.0238, 0.8548, 0.7045], ["O", 0.2962, 0.169, 0.6358], ["O", 0.6624, 0.4172, 0.7039], ["Si", 0.527, 0.5783, 0.5111], ["O", 0.2089, 0.3601, 0.6221], ["Ti", 0.5898, 0.2283, 0.7141], ["Ti", 0.1639, 0.0006, 0.3119], ["O", 0.523, 0.1993, 0.3552], ["O", 0.4069, 0.1396, 0.7225], ["O", 0.8662, 0.2461, 0.4407], ["O", 0.0261, 0.4229, 0.248], ["O", 0.5843, 0.1328, 0.657], ["O", 0.9724, 0.4145, 0.349], ["Si", 0.1247, 0.5204, 0.3679], ["Si", 0.2544, 0.749, 0.4374], ["Si", 0.5213, 0.1728, 0.4923], ["O", 0.0178, 0.1221, 0.7679], ["Ti", 0.2238, 0.494, 0.6626], ["O", 0.3637, 0.5448, 0.7096], ["O", 0.1404, 0.422, 0.4106], ["O", 0.9589, 0.1616, 0.8609], ["O", 0.8918, 0.4695, 0.5565], ["O", 0.3676, 0.8936, 0.416], ["Ti", 0.6537, 0.5497, 0.6547], ["Si", 0.4758, 0.9696, 0.6542], ["Si", 0.1535, 0.9334, 0.8526], ["O", 0.0266, 0.986, 0.4498], ["O", 0.4804, 0.4796, 0.7933], ["O", 0.7978, 0.0176, 0.3967], ["Ti", 0.91, 0.9378, 0.3937], ["O", 0.2385, 0.519, 0.803], ["Ti", 0.6716, 0.5835, 0.4089], ["O", 0.5413, 0.7187, 0.5317], ["O", 0.9104, 0.8724, 0.6743], ["O", 0.6217, 0.4713, 0.3549], ["O", 0.4564, 0.8938, 0.7087], ["O", 0.4728, 0.3304, 0.2801], ["O", 0.2303, 0.5555, 0.3215], ["O", 0.7803, 0.7646, 0.4005], ["Ti", 0.3392, 0.3342, 0.5911], ["Si", 0.8296, 0.1573, 0.8329], ["O", 0.5262, 0.5639, 0.4487], ["O", 0.0492, 0.7713, 0.8472], ["O", 0.7737, 0.0132, 0.5069], ["O", 0.5909, 0.681, 0.6404], ["Ti", 0.305, 0.0479, 0.5824], ["Ti", 0.7345, 0.0765, 0.4506], ["O", 0.2377, 0.1051, 0.3789], ["Si", 0.2802, 0.1492, 0.6996], ["O", 0.028, 0.5962, 0.7751], ["Ti", 0.1408, 0.1012, 0.4978], ["O", 0.3957, 0.1441, 0.454], ["O", 0.4527, 0.9391, 0.8179], ["O", 0.5331, 0.9071, 0.6108], ["O", 0.1012, 0.3787, 0.7252], ["O", 0.2846, 0.9542, 0.3302], ["O", 0.2193, 0.2667, 0.4519], ["Ti", 0.3827, 0.0568, 0.3889], ["O", 0.6137, 0.1257, 0.7607], ["O", 0.2295, 0.9488, 0.9068], ["O", 0.9929, 0.918, 0.3375], ["O", 0.2155, 0.2773, 0.8272], ["O", 0.6567, 0.6193, 0.7232], ["O", 0.4816, 0.1488, 0.8763], ["O", 0.1666, 0.773, 0.4801], ["O", 0.2971, 0.1999, 0.5433], ["O", 0.0106, 0.4475, 0.8646], ["O", 0.6324, 0.3238, 0.5092], ["O", 0.9009, 0.145, 0.6868], ["Ti", 0.5636, 0.9307, 0.7726], ["Ti", 0.7662, 0.5104, 0.5152], ["O", 0.2137, 0.1575, 0.2773], ["O", 0.7651, 0.5282, 0.4459], ["O", 0.1091, 0.7252, 0.5775], ["Si", 0.0754, 0.7811, 0.5249], ["O", 0.0253, 0.1171, 0.5394], ["Ti", 0.8536, 0.3169, 0.2781], ["Ti", 0.0686, 0.4696, 0.7975], ["Ti", 0.9892, 0.6212, 0.6253], ["O", 0.1464, 0.9472, 0.5375], ["Ti", 0.9361, 0.2409, 0.3774], ["O", 0.1133, 0.4269, 0.5196], ["O", 0.451, 0.0873, 0.5457], ["Si", 0.2088, 0.2297, 0.3898], ["O", 0.8118, 0.5895, 0.6257], ["O", 0.146, 0.6577, 0.3927], ["O", 0.8265, 0.1806, 0.3223], ["O", 0.5003, 0.4186, 0.6218], ["Ti", 0.9896, 0.395, 0.571], ["O", 0.7813, 0.2056, 0.2232], ["Ti", 0.2056, 0.5106, 0.254], ["O", 0.9064, 0.2685, 0.7824], ["O", 0.6741, 0.8818, 0.708], ["O", 0.2674, 0.0126, 0.8084], ["O", 0.3039, 0.6455, 0.4616], ["Ti", 0.24, 0.4661, 0.4735], ["Ti", 0.6376, 0.4743, 0.7746], ["Ti", 0.5024, 0.7404, 0.5979], ["O", 0.3341, 0.9542, 0.6317], ["O", 0.3083, 0.3462, 0.3498], ["O", 0.7225, 0.3617, 0.292], ["O", 0.3283, 0.6324, 0.6187], ["Si", 0.8712, 0.0768, 0.5559], ["O", 0.7991, 0.5723, 0.8096], ["O", 0.5208, 0.749, 0.7811], ["Ti", 0.5457, 0.694, 0.7218], ["Ti", 0.3084, 0.4073, 0.7764], ["Ti", 0.4523, 0.099, 0.8087], ["O", 0.1299, 0.8903, 0.2429], ["O", 0.6442, 0.5591, 0.5369], ["O", 0.7293, 0.0135, 0.8093], ["O", 0.2838, 0.6792, 0.2248], ["O", 0.2949, 0.4125, 0.2522], ["O", 0.5907, 0.0989, 0.461], ["O", 0.065, 0.0092, 0.8519], ["O", 0.8075, 0.9645, 0.6002], ["O", 0.5711, 0.3026, 0.7902], ["Si", 0.5868, 0.3381, 0.3204], ["Ti", 0.8221, 0.9647, 0.6699], ["Si", 0.9831, 0.2245, 0.737], ["O", 0.3725, 0.4621, 0.5296], ["O", 0.917, 0.6979, 0.5169], ["O", 0.051, 0.1683, 0.373], ["O", 0.7593, 0.2187, 0.87], ["Si", 0.0702, 0.1412, 0.8287], ["O", 0.1513, 0.0033, 0.7083], ["O", 0.0534, 0.7466, 0.6751], ["Si", 0.9581, 0.6788, 0.7994], ["O", 0.28, 0.277, 0.7244], ["O", 0.0505, 0.4914, 0.6351], ["O", 0.88, 0.2163, 0.5747], ["Si", 0.3251, 0.3154, 0.2881], ["H", 0.1717, 0.8357, 0.2375], ["H", 0.7002, 0.119, 0.2242], ["H", 0.1294, 0.9311, 0.2098], ["H", 0.3728, 0.7494, 0.2345], ["H", 0.0715, 0.4626, 0.893], ["H", 0.8248, 0.3094, 0.8812], ["H", 0.5745, 0.1802, 0.8866], ["H", 0.324, 0.0195, 0.9065]]}, "definitions": "The barrier for holes is the channel's valence edge less the insulator's, and that for electrons is the insulator's conduction edge less the channel's. By our own rule, the glass's valence edge passes over one filled level for every 20 anions, which in oxides usually puts it 0.2 to 0.7 eV under the highest, and with nitrogen can put it further. Its conduction edge passes over up to as many empty levels that are spread over fewer than ten atoms.", "run_times": ["r²SCAN and HSE06 on the channel in our DFT code, 2 runs (3 to 12 atoms): 10 to 58 s each on 16 vCPUs (AMD EPYC).", "melt, quench and vibrations of the glass with PET-MAD, 6 runs (105 atoms): 3,016 to 3,149 s each on 4 vCPUs (AMD EPYC).", "r²SCAN relaxation of the glass in our DFT code, 6 runs (105 atoms): 225 to 812 s each on 16 vCPUs (AMD EPYC, Intel Xeon).", "levels of the glass in our DFT code, once with HSE06 and twice with dielectric-dependent PBE0, 6 runs (105 atoms): 251 to 456 s each on 16 vCPUs (AMD EPYC, Intel Xeon).", "melt and quench of the film with PET-MAD, 16 runs (141 atoms): 1,020 to 3,281 s each on 4 vCPUs (AMD EPYC, Intel Xeon).", "relaxation of the sheet on the film with PET-MAD and D3, 16 runs (177 atoms): 425 to 999 s each on 4 vCPUs (AMD EPYC).", "r²SCAN+rVV10 relaxation of the stack in our DFT code, 16 runs (177 atoms): 89 to 363 s each on 16 vCPUs (AMD EPYC, Intel Xeon)."]}